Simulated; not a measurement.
{"formula": "Zr2Mo3Ge4", "space_group": "P2_1/c", "property": "plasma frequency and Fermi velocity", "method": {"name": "r²SCAN", "program": "The DFT code and BoltzTraP2 26.3.1", "known_error": "In our tests on 28 metals, its plasma frequencies missed the measured ones by 13% in the median and were mostly too high, most of all in the magnets Fe and FeSn, at 1.7 and 2.6 times the measured."}, "notes": ["BoltzTraP2 interpolated the bands from 1469 irreducible k-points. The sums over the Fermi surface are at 300 K, without spin–orbit coupling. The plasma frequency is Drude's, unscreened. All electrons are taken to have one mean free path λ, which isn't calculated. Correlations that make electrons heavier are left out."], "values": {"plasma_frequency_eV": 2.74, "rms_fermi_velocity_1e5_m_per_s": 2.74, "resistivity_times_mean_free_path_1e-16_ohm_m2": 19.1, "lowest_plasma_frequency_eV": 2.47, "highest_plasma_frequency_eV": 2.95, "resistivity_times_mean_free_path_along_best_axis_1e-16_ohm_m2": 17.0, "resistivity_times_mean_free_path_along_worst_axis_1e-16_ohm_m2": 22.8}, "structure": {"cell": {"a": 6.841, "b": 6.874, "c": 6.756, "beta": 109.79}, "sites": [["Zr", "4e", 0.308, 0.1691, 0.4437], ["Mo", "2a", 0, 0, 0], ["Mo", "4e", 0.2565, 0.6569, 0.2507], ["Ge", "4e", 0.0022, 0.6375, 0.8654], ["Ge", "4e", 0.4124, 0.5447, 0.6471]], "relaxed_in": "r²SCAN", "starting_structure": "a calculated one from the Alexandria database"}, "ground_state": {"method": "r²SCAN", "program": "dft", "energy_above_hull_meV_per_atom": 0, "magnetic_order": "none"}, "notes_on_the_results": {"notes": ["The plasma frequency is 2.95 eV along b, 2.78 at 14° from [10−1] and 2.47 at 14° from [101], with a root mean square of 2.74. On their own k-mesh, these sums have 0.64 states per eV and atom at the Fermi level.", "The resistivity times λ is 17.0 × 10⁻¹⁶ Ω m² along b, 18.3 at 13° from [10−1] and 22.8 at 12° from [101], with a harmonic mean of 19.1."]}, "run_times": {"this_property": ["r²SCAN single point with band energies, 8 runs (18 atoms, 150 k-points): from 16 s (bands at 75 k-points) to 61 s (bands at 320 k-points) on 16 vCPUs, summing to 5.3 min.", "BoltzTraP2, band interpolation and Boltzmann transport, 4 runs (18 atoms, 10 bands): from 2 s (75 irreducible k-points) to 10 s (1,469 irreducible k-points) on 4 vCPUs (AMD EPYC), summing to 17 s.", "Together these used 85 vCPU-minutes."]}}